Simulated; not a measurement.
{"formula": "GaTaF6", "space_group": "Fm-3m", "property": "band gap", "method": {"name": "HSE06, without phonons or spin–orbit coupling, but for the values that name the coupling", "program": "dft", "known_error": "We have no test on such crystals, and in our tests on other compounds of early transition metals HSE06 was usually wider than the measured gap, mostly an edge of absorption, by 0.4 to 1.0 eV."}, "notes": ["The change that spin–orbit coupling makes to the gap is from HSE06 made self-consistent with it."], "values": {"band_gap_eV": 5.34, "gap_type": "direct", "valence_top_at": "L", "conduction_bottom_at": "L", "least_direct_gap_eV": 5.34, "band_gap_with_spin_orbit_eV": 5.23, "least_direct_gap_with_spin_orbit_eV": 5.23}, "structure": {"cell": {"a": 9.056}, "sites": [["Ga", "4a", 0, 0, 0], ["Ta", "4b", 0.5, 0.5, 0.5], ["F", "24e", 0.2894, 0, 0]], "relaxed_in": "r²SCAN", "starting_structure": "a calculated one, made by putting other elements into a structure from the Materials Project or the Crystallography Open Database and relaxing it with the learned potential PET-OMat"}, "ground_state": {"method": "r²SCAN", "program": "dft", "energy_above_hull_meV_per_atom": 50, "band_gap_eV": 4.53, "band_gap_with_spin_orbit_eV": 4.41, "magnetic_order": "none"}, "run_times": {"this_property": ["HSE06 single point with band energies, 2 runs (8 atoms, 3×3×3 k-mesh): 8 s (bands at 3 k-points) and 8 s (bands at 1 k-point) on 16 vCPUs (AMD EPYC).", "HSE06+SOC single point with band energies (8 atoms, 3×3×3 k-mesh, bands at 1 k-point): 40 s on 16 vCPUs (AMD EPYC).", "Together these used 15 vCPU-minutes."]}}